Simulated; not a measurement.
{"formula": "Sr2CdReO6", "space_group": "C2/m", "property": "relaxed structure and formation energy", "method": {"name": "r²SCAN", "program": "dft", "known_error": "On oxides and halides in our tests, it missed measured formation enthalpies by 0.07 eV per atom and volumes by 1% on average. Its competing phases and elements may have used any of our builds. Put on one zero, their energies agreed within 0.13 meV per atom in nine of ten, but about one magnetic run in fifty ended in another state."}, "notes": ["A learned potential took the relaxation's first steps, and DFT finished it. No distortion of lower symmetry was looked for, except any that an order of spins or orbitals brings, so the crystal may be unstable against one.", "The values with spin–orbit coupling rest on a further run, with no atom moved and the spins started along c. All the others leave it out.", "The hull is built from a list of measured and predicted phases of these elements, in the same method. Most of those were relaxed by a learned potential and then loosely by DFT, which in a few left the potential's cell as it was.", "In our tests the cohesive energies of 22 transition metals missed by 0.4 eV per atom on average, and a compound carries its elements' errors in proportion.", "A label such as O1 counts that element's sites, in the structure's order.", "Through its 9 O, Sr shares faces with 1 Sr, 1 Cd and 2 Re, edges with 4 Sr, 3 Cd and 1 Re, and corners with 6 Sr and 1 Re. Through its 6 O, Cd shares faces with 2 Sr, edges with 6 Sr, and corners with 6 Re. Through its 6 O, Re shares faces with 4 Sr, edges with 2 Sr, and corners with 2 Sr and 6 Cd.", "The formation energy is relative to fcc Sr (ferromagnetic in r²SCAN, unlike the real metal; the moments lower that metal by about 8 meV per Sr atom), hcp Cd, hcp Re and O₂ molecules.", "Our list of phases has no other structure of this formula, so none was compared.", "Its gap is called direct or indirect in the zone of the magnetic cell, which is twice as large as the crystal's primitive cell and folds its bands.", "The magnetic orders were compared without spin–orbit coupling, which is strong on Re, and can change which is lowest.", "r²SCAN can choose the wrong magnetic order, or give one to a crystal that really has none."], "caution": "Some of these results are doubtful; see the notes after them.", "structure": {"cell": {"a": 9.901, "b": 5.781, "c": 5.841, "beta": 125.39}, "sites": [["Sr", "4i", 0.2476, 0, 0.7318], ["Cd", "2a", 0, 0, 0], ["Re", "2d", 0, 0.5, 0.5], ["O", "4i", 0.2785, 0, 0.1912], ["O", "8j", 0.051, 0.2649, 0.3219]], "relaxed_in": "r²SCAN", "before_relaxation": {"source": "a calculated one from the Alexandria database", "space_group": "R-3", "cell": {"a": 5.924, "c": 13.961}, "sites": [["Sr", "6c", 0, 0, 0.2557], ["Cd", "3a", 0, 0, 0], ["Re", "3b", 0, 0, 0.5], ["O", "18f", 0.0371, 0.4386, 0.2464]]}}, "values": {"formation_energy_eV_per_atom": -2.316, "energy_above_hull_meV_per_atom": 29, "cohesive_energy_eV_per_atom": 5.24, "band_gap_eV": 0.19, "gap_is_direct": false, "least_direct_gap_eV": 0.29, "density_g_per_cm3": 6.94, "volume_Å3_per_atom": 13.63, "magnetic_order": "antiferromagnetic", "kind_of_order_is_decided_in_this_method": false, "net_moment_μB_per_formula_unit": 0.0, "formation_energy_with_spin_orbit_eV_per_atom": -2.313, "band_gap_with_spin_orbit_eV": 0.21, "dimensions_of_bonding": 3, "is_polar": false, "nearest_neighbours_Å": {"Re–O": 1.87, "Cd–O": 2.24, "Sr–O": 2.52}, "neighbours": {"Sr": "9 O (5 at 2.52 to 2.58 and 4 at 2.96 to 3.18 Å) [3 more O at 3.28 to 3.34 Å]", "Cd": "6 O (4 at 2.24 and 2 at 2.30 Å) [CdO₆ octahedron, angles 86 to 94°]", "Re": "6 O (2 at 1.87 and 4 at 1.95 Å) [ReO₆ octahedron]", "O1": "1 Re at 1.87 Å, 1 Cd at 2.30 Å and 3 Sr (1 at 2.52 and 2 at 2.96 Å)", "O2": "1 Re at 1.95 Å, 1 Cd at 2.24 Å (Re–O–Cd 157°) and 3 Sr (1 at 2.54, 1 at 2.58 and 1 at 3.18 Å)"}, "shortest_distances_of_other_pairs_Å": {"Sr–Re": 3.46, "Sr–Cd": 3.49, "Sr–Sr": 3.98}, "lowest_mixture_of_other_formulas": [{"formula": "Sr5Re2O12", "space_group": "R-3c", "share_of_atoms": 0.633, "formation_energy_eV_per_atom": -2.682, "structure_is_from": "the Materials Project"}, {"formula": "CdO", "space_group": "Fm-3m", "share_of_atoms": 0.2, "formation_energy_eV_per_atom": -1.257, "structure_is_from": "the Materials Project"}, {"formula": "SrReO3", "space_group": "C2/m", "share_of_atoms": 0.167, "formation_energy_eV_per_atom": -2.375, "structure_is_by_analogy": true}], "energy_above_that_mixture_meV_per_atom": 29}, "notes_on_the_results": {"notes": ["The lowest orders lie so close that the rougher and the final runs rank them differently, so the kind of order isn't decided.", "The crystal's relaxation began in space group R-3 with 10 atoms in the primitive cell, and didn't keep that symmetry.", "Against the structure on which the magnetic orders were first compared, the lowest one's relaxation strains the crystal by up to 2.9% and shifts atoms by up to 0.33 Å.", "Spin–orbit coupling changes the gap by at most a third, and on average narrows the direct gaps by under a third of the least one, so the bands are taken not to be inverted by it.", "Without a U, the gap in r²SCAN of a compound with moments on an open d shell can be several times too narrow."]}, "run_times": {"relaxation_and_ground_state": ["The learned potential PET-MAD, first guess at the structure, which DFT may not use (10 atoms): 10 s on 4 vCPUs (AMD EPYC).", "r²SCAN single point, 6 runs (10 atoms): from 6 s (5×5×5 k-mesh, light settings) to 14 s (256 k-points, spin-polarised, light settings) on 4 vCPUs (Intel Xeon), summing to 65 s.", "r²SCAN single point, 10 runs (spin-polarised): from 8 s (20 atoms, 81 k-points, light settings) to 84 s (40 atoms, 128 k-points) on 16 vCPUs, summing to 4.6 min.", "r²SCAN relaxation, 3 runs (spin-polarised): from 12 s (10 atoms, 7×7×7 k-mesh, 6 steps) to 2.4 min (20 atoms, 256 k-points, 15 steps) on 16 vCPUs, summing to 4.3 min.", "r²SCAN single point with band energies, 4 runs (20 atoms, spin-polarised): from 16 s (60 k-points, bands at 13 k-points) to 3.1 min (256 k-points, bands at 275 k-points) on 16 vCPUs, summing to 4.9 min.", "r²SCAN+SOC single point with band energies, 2 runs (20 atoms, 60 k-points): 69 s (bands at 13 k-points) and 2.1 min (with a search for the band edges over many further k-points) on 16 vCPUs (Intel Xeon).", "Together these used 4.6 vCPU-hours."]}}